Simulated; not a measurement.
{"property": "XPS core-level shifts at a defect", "host": "bulk 2H-WS₂", "formula": "WS2", "space_group": "P6_3/mmc", "defect": "Mo on a site of W next to an interstitial H", "symbol": "Mo_W–H_i(+1)", "charge": 1, "series": ["Core-level shifts of Mo in bulk 2H-WS₂", "Core-level shifts of the host's atoms around a guest on a site of W next to an interstitial H in bulk 2H-WS₂"], "method": "Every value is calculated by DFT, and not measured, in the plane-wave PAW program VASP 6.6.1. The cell has 120 sites, on the measured lattice (Schutte et al., Journal of Solid State Chemistry, 1987, doi:10.1016/0022-4596(87)90057-0), with one mean-value k-point, a cutoff of 320 eV and the PAW files H, Mo_sv, S_GW and W_sv. The start is the lowest state of this charge in an earlier search of many sites, shapes and spins, in r²SCAN and HSE06. Its relaxation is in the meta-GGA r²SCAN, as a closed shell. That state's bonds, charges and core levels are used to choose at most three atoms, within 5.5 Å of the defect. On that structure, r²SCAN, the screened hybrid HSE06 and the GGA PBEsol give each one's binding energy as the difference of two total energies (ΔSCF), without and with a whole core hole. Its electron leaves the cell, the valence electrons relax, and the atoms and the other core electrons are held. The hole has no spin, and there is no spin–orbit coupling. Such an energy holds a constant of the PAW file, so only its shift is given, from a reference in the same supercell. Our own code aligns each cell with the perfect one by its far atoms' core levels, and takes out the potential of a charged defect's images, as Kumagai and Oba's point charges (Phys. Rev. B 89, 195205) in the crystal's calculated static permittivity. Bader charges are from critic2, with the smooth valence density summed in the whole density's basins, so they can differ from all-electron ones. The warm-ups start from neutral atoms' density, which in a charged cell draws a harmless warning from VASP's mixer (BRMIX).", "definitions": "A positive shift is to a higher binding energy. It's that between two peaks of one sample, with one Fermi level, in the limit of few defects. A defect that moves the Fermi level also moves all the peaks together, which isn't counted. A charged defect's own potential is counted, with no screening by free carriers or by a nearby defect of the other sign. The initial-state part is from the Kohn–Sham core level in the ground state, and the screening part is the rest, which is negative where the electrons screen the hole better than at the reference. The final state is the one that an SCF with a closed shell reached, and there are no satellites, widths or intensities. Few atoms lie beside a dilute defect, so a shift doesn't show that its peak could be seen. A small v is a vacancy.", "lab_check": "This method missed its lab check, whose mark was a mean miss of 25%. On 36 shifts of a host's atom with one or two known bonds changed, r²SCAN's mean miss was 0.63 eV, or 56% of the measured shifts' mean size (59% in HSE06 and 52% in PBEsol). Of the 34 that were measured at 0.3 eV or more, it gave 33 the right sign and 1 almost no shift, but it gave the smaller shift of Si–H in silicon the wrong sign. All are lines of O, C, Si, Ge or As, so no metal's line was checked, and none was measured at a lone defect in a bulk crystal. They are of the same bond at a surface, at an interface or in a film, where its strain, screening and charge differ. Our shift was too large in 13 of the 14 where our defect was charged (mostly O–H), and too small in 15 of the 22 where it was neutral. On 6 shifts between two forms of a guest, mostly in heavily doped or implanted samples, r²SCAN's mean miss was 2.55 eV (89%), with every sign right. Most of that miss is from two shifts in SiO₂ between forms of opposite charge, which it made about 2.5 times too large.", "known_error": "In our tests in r²SCAN, a cell about twice as large moved 35 shifts at 16 charged defects by a mean 0.02 eV (1.5% of their mean size) and at most 0.08, and 12 shifts at 6 neutral ones by a mean 0.04 eV (6%) and at most 0.15, at a deep defect in silicon. A cutoff of 600 eV with harder PAW files for the light elements moved 20 shifts by a mean 0.01 eV (0.7%). Like atoms' core levels in the perfect cells differ by up to 0.04 eV, and mostly by under 0.01, so a shift of under 0.1 eV means little. Searching 61 defects again, with three times the random moves, found a lower state at 7 of their 183 stable charges (4%).", "notes": ["H has no core level.", "In our test on one pair of gas molecules, the frozen core of this PAW file for Mo made the Mo 3d shift 7% larger than all-electron ΔSCF's in PySCF.", "In our tests on a few gas molecules, the frozen core of this PAW file for S made S 2p shifts about 6% larger than all-electron ΔSCF's in PySCF."], "lines": [{"line": "Mo 3d", "atom": "Mo2", "which": "the defect's own Mo", "neighbours_in_r²SCAN": "6 S at 2.40 Å", "Bader_charge_in_r²SCAN_e": 1.22, "against": "the line of Mo_W(0) in the same crystal", "shift_eV": {"r²SCAN": 0.43, "HSE06": 0.44, "PBEsol": 0.41}, "agreement_between_methods": "The three methods agree on the sign. They span 0.03 eV, or 7% of their mean size.", "parts_in_r²SCAN_eV": {"initial_state": 0.43, "screening": 0.0}, "alignment_and_images_included_in_r²SCAN_eV": 0.29, "reference_sites_in_r²SCAN": [{"neighbours": "6 S at 2.40 Å", "Bader_charge_e": 1.22}]}, {"line": "S 2p", "atom": "S11", "which": "the S whose bonds the defect changes most, or one of several such, which is on or near a site of its own, 2.4 Å from the nearest part of the defect", "neighbours_in_r²SCAN": "2 W at 2.39 to 2.40 Å and 1 Mo at 2.40 Å", "Bader_charge_in_r²SCAN_e": -0.64, "against": "the line of S in the perfect crystal", "shift_eV": {"r²SCAN": 0.45, "HSE06": 0.46, "PBEsol": 0.43}, "agreement_between_methods": "The three methods agree on the sign. They span 0.03 eV, or 7% of their mean size.", "parts_in_r²SCAN_eV": {"initial_state": 0.5, "screening": -0.05}, "alignment_and_images_included_in_r²SCAN_eV": 0.3, "reference_sites_in_r²SCAN": [{"neighbours": "3 W at 2.40 Å", "Bader_charge_e": -0.68}]}, {"line": "W 4f", "atom": "W5", "which": "the W whose bonds the defect changes most, or one of several such, which is on or near a site of its own, 1.9 Å from the nearest part of the defect", "neighbours_in_r²SCAN": "1 H at 1.85 Å and 6 S at 2.39 to 2.44 Å", "Bader_charge_in_r²SCAN_e": 1.44, "against": "the line of W in the perfect crystal", "shift_eV": {"r²SCAN": 0.85, "HSE06": 0.87, "PBEsol": 0.8}, "agreement_between_methods": "The three methods agree on the sign. They span 0.07 eV, or 8% of their mean size.", "parts_in_r²SCAN_eV": {"initial_state": 0.83, "screening": 0.02}, "alignment_and_images_included_in_r²SCAN_eV": 0.31, "reference_sites_in_r²SCAN": [{"neighbours": "6 S at 2.40 Å", "Bader_charge_e": 1.36}]}], "structure_in_r²SCAN": {"shape": "One H lies between the sites, with 3 W at 1.85 Å. One Mo lies on a 6-fold site of W, with 6 S at 2.40 Å. Those two atoms are 4.81 Å apart.", "largest_force_eV_per_Å": 0.03, "triplet_above_the_closed_shell_at_this_structure_and_k_point_eV": 1.31, "nearest_and_most_shifted_atoms": {"columns": "atom, x, y and z (Å from the defect's middle), Bader charge (e), and initial-state shift (eV; Mo 3d, S 2p and W 4f) from its own site in the perfect crystal, or for one of the defect's own atoms from its reference", "rows": ["H1 -0.790 2.273 0.000 -0.34 –", "Mo2 0.790 -2.273 0.000 +1.22 +0.43", "W3 0.814 3.198 0.000 +1.44 +0.79", "W4 -2.393 3.200 0.000 +1.44 +0.78", "W5 -0.792 0.419 0.000 +1.44 +0.83", "S6 0.790 -4.096 1.565 -0.65 +0.34", "S7 0.789 -4.097 -1.565 -0.65 +0.34", "S8 2.371 -1.368 -1.568 -0.65 +0.38", "S9 2.371 -1.368 1.569 -0.65 +0.38", "S10 -0.790 -1.374 1.573 -0.64 +0.50", "S11 -0.791 -1.375 -1.573 -0.64 +0.50", "S12 -2.394 1.349 1.581 -0.63 +0.57", "S13 0.814 1.345 -1.580 -0.63 +0.58", "S14 0.814 1.345 1.580 -0.64 +0.58", "S15 -0.789 4.125 -1.580 -0.64 +0.55", "S16 -2.394 1.349 -1.581 -0.63 +0.57"]}, "references": {"Mo_W(0)": "One Mo lies on a 6-fold site of W, with 6 S at 2.40 Å."}, "primitive_cell_Å": ["3.1530 0.0000 0.0000", "-1.5765 2.7306 0.0000", "0.0000 0.0000 12.3230"], "supercell_matrix": [[0, -4, 0], [1, 0, 1], [-5, -3, 0]], "nearest_image_Å": 12.6}, "run_times": ["r²SCAN relaxation in VASP, with core levels and a triplet's single point, 2 runs (120 to 121 atoms): 360 to 456 s each on 16 vCPUs (AMD EPYC).", "r²SCAN relaxation of the perfect cell in VASP, with core levels (120 atoms): 368 s on 16 vCPUs (AMD EPYC).", "r²SCAN single point in VASP, and its Bader charges in critic2, 3 runs (120 to 121 atoms): 146 to 256 s each on 16 vCPUs (AMD EPYC).", "r²SCAN single points without a core hole and with each, in VASP, from a semilocal warm-up, 4 runs (120 to 121 atoms): 343 to 1,332 s each on 16 vCPUs (AMD EPYC, Intel Xeon).", "HSE06 single point without a core hole, in VASP, from a semilocal warm-up, 3 runs (120 to 121 atoms): 685 to 841 s each on 16 vCPUs (AMD EPYC).", "HSE06 single point with a core hole, in VASP, from a semilocal warm-up, 6 runs (120 to 121 atoms): 817 to 1,703 s each on 16 vCPUs (AMD EPYC, Intel Xeon).", "PBEsol single points without a core hole and with each, in VASP, from a semilocal warm-up, 4 runs (120 to 121 atoms): 160 to 440 s each on 16 vCPUs (AMD EPYC, Intel Xeon).", "PBEsol single point without a core hole, in VASP, from a semilocal warm-up (120 atoms): 90 s on 16 vCPUs (Intel Xeon)."]}